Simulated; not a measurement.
{"formula": "C14H14Zr", "space_group": "Cc", "property": "spin–orbit splittings at the band edges", "method": {"name": "r²SCAN with spin–orbit coupling", "program": "dft", "known_error": "In our tests on 11 semiconductors with no atom heavier than tellurium, r²SCAN's split-off energies were typically 5% under the measured ones (in Carrier and Wei, arXiv:cond-mat/0403409), while its gaps are usually too narrow, and its spin splittings have had only one test against measurement (Sakano et al., arXiv:1205.3005)."}, "notes": ["The bands, and so the gap, were made self-consistent with spin–orbit coupling, with no atom moved.", "Coordinates of k are in the reciprocal axes of the conventional cell.", "The remaining notes are on the crystal's structure and ground state.", "In a crystal of molecules, the gap in r²SCAN+rVV10 was typically 35 to 45% narrower than by G₀W₀ in our tests."], "values": {"r²SCAN_gap_without_the_coupling_eV": 3.63, "r²SCAN_gap_with_the_coupling_eV": 3.62, "valence_top_at": "Γ", "conduction_bottom_at": "near k = (0, 0.25, 0)", "valence_spin_splitting_meV": 0, "valence_spin_splitting_coefficient_α_eV_Å": "under 0.05", "conduction_spin_splitting_meV": 12}, "structure": {"cell": {"a": 12.1, "b": 9.104, "c": 9.814, "beta": 92.13}, "sites": [["Zr", "4a", 0.0012, 0.226, -0.0021], ["C", "4a", 0.0411, 0.4822, 0.0772], ["C", "4a", 0.0523, 0.3036, 0.2418], ["C", "4a", 0.089, 0.0029, 0.085], ["C", "4a", 0.115, 0.3906, 0.1541], ["C", "4a", 0.133, 0.2991, 0.8319], ["C", "4a", 0.1514, 0.0706, 0.9848], ["C", "4a", 0.1669, 0.1705, 0.9004], ["C", "4a", 0.2954, 0.317, 0.4736], ["C", "4a", 0.3224, 0.2214, 0.3657], ["C", "4a", 0.3464, 0.454, 0.4508], ["C", "4a", 0.3886, 0.3003, 0.2755], ["C", "4a", 0.4041, 0.4438, 0.3279], ["C", "4a", 0.4328, 0.0484, 0.6185], ["C", "4a", 0.4393, 0.1601, 0.719], ["H", "4a", 0.0484, 0.0997, 0.5554], ["H", "4a", 0.0634, 0.4396, 0.5001], ["H", "4a", 0.0854, 0.223, 0.313], ["H", "4a", 0.1095, 0.2878, 0.7246], ["H", "4a", 0.1259, -0.0015, 0.1878], ["H", "4a", 0.1801, 0.3987, 0.8529], ["H", "4a", 0.2039, 0.3873, 0.1481], ["H", "4a", 0.2466, 0.2887, 0.5599], ["H", "4a", 0.297, 0.1081, 0.3544], ["H", "4a", 0.3424, 0.4504, 0.0155], ["H", "4a", 0.3575, -0.0019, 0.5781], ["H", "4a", 0.3701, 0.2078, 0.7698], ["H", "4a", 0.4222, 0.2563, 0.1836], ["H", "4a", 0.4514, 0.4703, 0.7816]], "relaxed_in": "r²SCAN+rVV10", "starting_structure": "a measured one from the Crystallography Open Database"}, "ground_state": {"method": "r²SCAN+rVV10", "program": "dft", "energy_above_hull_meV_per_atom": 211, "magnetic_order": "none"}, "notes_on_the_results": {"notes": ["Without the coupling, neither edge is a threefold level that lies clear of the other bands, so no split-off energy is given.", "Spins at the valence edge: the band's two branches lie within 1 meV of each other. Near Γ they have no splitting that is linear in k, or one with a coefficient under 0.05 eV Å. The fit gives about 0.006, which is too small to be resolved here.", "Spins at the conduction edge: the band's two branches lie 12 meV apart. The edge lies 0.173 Å⁻¹ from Γ, where time reversal makes them meet, and 13 meV lower than the band there. That is more than the splitting, so the edge has been moved by something else, and no linear coefficient describes it. Close to Γ the band's branches part by 2αk, with α of 0.06 eV Å along [0 1 0] and next to nothing across it, which doesn't count as the edge's."]}, "run_times": {"this_property": ["r²SCAN single point, 2 runs (58 atoms): 10 s (18 k-points) and 25 s (72 k-points) on 16 vCPUs (AMD EPYC).", "r²SCAN single point with band energies, 2 runs (58 atoms, 18 k-points): 13 s (bands at 6 k-points) and 28 s (bands at 54 k-points) on 16 vCPUs (AMD EPYC).", "r²SCAN+SOC single point with band energies (58 atoms, 18 k-points, with a search for the band edges over many further k-points): 79 s on 16 vCPUs (AMD EPYC).", "Together these used 41 vCPU-minutes."]}}